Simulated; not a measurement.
{"material": "amorphous Y₀.₇Ta₀.₃O₁.₃₁N₀.₃₃ on monolayer MoS₂", "family": "amorphous insulators on monolayer channels", "design": {"channel": "MoS2", "host": "Y", "guest": "Ta", "share": 0.3, "nitrogen": 0.2}, "what": "one cell of amorphous Y₀.₇Ta₀.₃O₁.₃₁N₀.₃₃", "formula": "Ta11Y25N12O47", "method": "Quenched from the melt with the learned potential PET-MAD, which also gave the vibrations, and relaxed with its cell in r²SCAN (our DFT code). The gap with vibrations is from one snapshot, so its difference from the gap at rest is noisy. A gap is at Γ. It passes over one filled level for every 20 anions, and up to as many empty ones that are spread over fewer than ten atoms. The optical permittivity is from r²SCAN in VASP.", "check_against_measurements": {"summary": "This method failed its check, against 20 barriers for holes by photoemission on MoS₂ and WS₂ of one or more layers. A change of insulator was 1.31 eV off (root mean square), where 0.5 was allowed and predicting no change gives 1.28. The values were 1.0 eV off, and the worst, one each of TiO₂ and ZnO, 2.5 eV. Three changes of channel on silica were 0.95 eV off, against 0.57. Six conduction edges by internal photoemission were from 0.4 eV too low to 1.4 eV too high. These figures are from before hydrogen was tethered to the anions in the melt. The channel's gap, which the barrier for electrons subtracts, is unchecked, as are the density, the permittivity and the bonds.", "properties": {}}, "caveats": ["By our own rule, a cell is partly crystallised if its cations' strongest Bragg peak is over half a perfect crystal's. Glassy ones have 0.15 to 0.4 of it, and some lie between.", "The hybrid's gaps of these glasses can miss those of real films by about 2 eV either way. Silica's is 9.9 eV against a measured 8.9 (Afanas'ev and Stesmans, 2000)."], "quench_ps": 14.1, "partly_crystallised": false, "density_g_cm3": 6.15, "optical_permittivity_zz": 4.354, "gap_ev": {"r2scan": 3.626, "hse06": 4.519, "dielectric_dependent_pbe0": 5.11, "dielectric_dependent_pbe0_with_vibrations": 5.066}, "cations": {"Ta": {"anions_around": 5.727, "median_bond_angstrom": 1.994}, "Y": {"anions_around": 6.56, "median_bond_angstrom": 2.315}}, "largest_force_left_ev_angstrom": 0.039, "structure_from_learned_potential": {"lattice_angstrom": [[11.161, 0.0, 0.0], [0.0, 11.161, 0.0], [0.0, 0.0, 11.161]], "sites_fractional": [["Ta", 0.6605, 0.6165, 0.3267], ["O", 0.5531, 0.4225, 0.0174], ["Y", 0.8962, 0.6197, 0.5969], ["Ta", 0.788, 0.4047, 0.4348], ["O", 0.499, 0.9709, 0.3949], ["Ta", 0.2558, 0.559, 0.8098], ["Y", 0.2469, 0.6754, 0.5395], ["O", 0.7539, 0.1022, 0.1386], ["O", 0.1152, 0.4298, 0.1646], ["Y", 0.1965, 0.2414, 0.2516], ["O", 0.0195, 0.3001, 0.9589], ["O", 0.3626, 0.5509, 0.4294], ["O", 0.8802, 0.5811, 0.0353], ["Y", 0.912, 0.3936, 0.1626], ["O", 0.7704, 0.3486, 0.0378], ["Y", 0.413, 0.9923, 0.7367], ["O", 0.3886, 0.6571, 0.9168], ["Ta", 0.1578, 0.3919, 0.0078], ["O", 0.0264, 0.7538, 0.3319], ["N", 0.373, 0.3883, 0.2084], ["O", 0.7082, 0.0212, 0.8857], ["Y", 0.4417, 0.7789, 0.2809], ["O", 0.2361, 0.9703, 0.8233], ["Y", 0.4156, 0.5515, 0.0859], ["Y", 0.8925, 0.7043, 0.2051], ["Y", 0.9488, 0.8858, 0.457], ["O", 0.1655, 0.7187, 0.8291], ["Y", 0.6492, 0.8722, 0.4929], ["N", 0.3622, 0.099, 0.5646], ["N", 0.5672, 0.8214, 0.6796], ["O", 0.5105, 0.215, 0.3387], ["Y", 0.7723, 0.8858, 0.7552], ["N", 0.8169, 0.5257, 0.2907], ["N", 0.2898, 0.0531, 0.2837], ["Y", 0.8382, 0.1395, 0.602], ["O", 0.9324, 0.9797, 0.6613], ["N", 0.3107, 0.4348, 0.9276], ["N", 0.951, 0.8243, 0.8628], ["O", 0.7211, 0.5458, 0.5173], ["Y", 0.0061, 0.3801, 0.7565], ["O", 0.9613, 0.0622, 0.9515], ["O", 0.1251, 0.2249, 0.7388], ["Ta", 0.4028, 0.3959, 0.3735], ["O", 0.7521, 0.7675, 0.3358], ["O", 0.976, 0.97, 0.2196], ["Ta", 0.9696, 0.9036, 0.0157], ["O", 0.3805, 0.641, 0.6895], ["O", 0.2898, 0.8675, 0.6101], ["Y", 0.6394, 0.9116, 0.0267], ["O", 0.7155, 0.2826, 0.5266], ["O", 0.1452, 0.9506, 0.0446], ["O", 0.5485, 0.7, 0.4394], ["Y", 0.2819, 0.8234, 0.9626], ["N", 0.1975, 0.4771, 0.6737], ["O", 0.0594, 0.735, 0.5816], ["O", 0.0435, 0.7495, 0.0749], ["O", 0.5035, 0.1627, 0.1093], ["Y", 0.0978, 0.8796, 0.711], ["O", 0.9262, 0.4195, 0.5292], ["Y", 0.5495, 0.1741, 0.5255], ["N", 0.0981, 0.5174, 0.9025], ["O", 0.4988, 0.9271, 0.1642], ["O", 0.8506, 0.2579, 0.762], ["N", 0.5708, 0.6441, 0.1872], ["Y", 0.4218, 0.2732, 0.9652], ["Y", 0.1425, 0.121, 0.9065], ["N", 0.8839, 0.5699, 0.7892], ["Ta", 0.2833, 0.9795, 0.4727], ["Y", 0.7129, 0.5231, 0.9285], ["O", 0.5881, 0.443, 0.3569], ["Ta", 0.9805, 0.6475, 0.9072], ["O", 0.0024, 0.2201, 0.2401], ["Ta", 0.8729, 0.1021, 0.26], ["Ta", 0.4549, 0.0694, 0.2517], ["O", 0.6683, 0.7419, 0.9082], ["O", 0.2361, 0.2291, 0.0431], ["Y", 0.1556, 0.8548, 0.2288], ["N", 0.8263, 0.0445, 0.4118], ["O", 0.8095, 0.7918, 0.5776], ["O", 0.6673, 0.0421, 0.6194], ["O", 0.5932, 0.5627, 0.7731], ["O", 0.3058, 0.7388, 0.145], ["O", 0.7925, 0.2891, 0.2952], ["Y", 0.8117, 0.1818, 0.9358], ["O", 0.3954, 0.1842, 0.7992], ["O", 0.118, 0.9954, 0.4827], ["O", 0.2645, 0.306, 0.424], ["Y", 0.5285, 0.5447, 0.5847], ["Y", 0.6197, 0.3145, 0.183], ["Ta", 0.525, 0.7244, 0.8088], ["O", 0.2809, 0.8143, 0.3863], ["O", 0.4646, 0.8775, 0.9011], ["O", 0.8205, 0.8523, 0.0837], ["O", 0.4635, 0.356, 0.5598], ["Y", 0.2846, 0.2794, 0.6387]]}, "structure_after_r2scan": {"lattice_angstrom": [[11.209, -0.027, 0.082], [-0.027, 11.076, 0.083], [0.082, 0.083, 11.165]], "sites_fractional": [["Ta", 0.6602, 0.6181, 0.3221], ["O", 0.5512, 0.428, 0.0153], ["Y", 0.9006, 0.6194, 0.589], ["Ta", 0.7872, 0.4043, 0.4329], ["O", 0.5007, 0.973, 0.3952], ["Ta", 0.254, 0.5594, 0.8076], ["Y", 0.2464, 0.6752, 0.5411], ["O", 0.7585, 0.0927, 0.1389], ["O", 0.1136, 0.4322, 0.164], ["Y", 0.1955, 0.2449, 0.2552], ["O", 0.0159, 0.2991, 0.9647], ["O", 0.3629, 0.555, 0.4278], ["O", 0.8793, 0.5812, 0.032], ["Y", 0.9098, 0.3902, 0.1587], ["O", 0.7666, 0.3463, 0.0379], ["Y", 0.4157, 0.9913, 0.736], ["O", 0.3845, 0.6573, 0.914], ["Ta", 0.1549, 0.3907, 0.0084], ["O", 0.0273, 0.7478, 0.3364], ["N", 0.3753, 0.3903, 0.21], ["O", 0.711, 0.0154, 0.8878], ["Y", 0.4404, 0.7792, 0.2828], ["O", 0.2373, 0.9704, 0.8226], ["Y", 0.4119, 0.5557, 0.0859], ["Y", 0.8965, 0.7019, 0.2072], ["Y", 0.9509, 0.8888, 0.4559], ["O", 0.1655, 0.7193, 0.8253], ["Y", 0.6526, 0.8739, 0.4907], ["N", 0.3618, 0.1006, 0.5651], ["N", 0.5678, 0.8201, 0.6783], ["O", 0.509, 0.2183, 0.3381], ["Y", 0.7723, 0.8808, 0.7547], ["N", 0.8123, 0.5239, 0.2843], ["N", 0.2909, 0.0553, 0.2861], ["Y", 0.8331, 0.14, 0.6059], ["O", 0.9297, 0.9796, 0.66], ["N", 0.3076, 0.4337, 0.9248], ["N", 0.953, 0.8247, 0.8627], ["O", 0.7244, 0.5471, 0.5133], ["Y", 0.0068, 0.3785, 0.7577], ["O", 0.9643, 0.0609, 0.9498], ["O", 0.1272, 0.2262, 0.745], ["Ta", 0.4018, 0.3984, 0.3753], ["O", 0.7539, 0.768, 0.3322], ["O", 0.9754, 0.9668, 0.2315], ["Ta", 0.9708, 0.9005, 0.0145], ["O", 0.3837, 0.639, 0.6887], ["O", 0.2925, 0.867, 0.6098], ["Y", 0.6414, 0.9025, 0.0293], ["O", 0.7126, 0.2845, 0.5295], ["O", 0.1461, 0.9521, 0.0469], ["O", 0.5509, 0.7014, 0.4373], ["Y", 0.2789, 0.8226, 0.9608], ["N", 0.1963, 0.4813, 0.6702], ["O", 0.06, 0.7389, 0.5821], ["O", 0.0476, 0.7491, 0.0759], ["O", 0.5055, 0.1687, 0.1096], ["Y", 0.0987, 0.8852, 0.7073], ["O", 0.9261, 0.4168, 0.5227], ["Y", 0.5494, 0.1741, 0.5231], ["N", 0.0969, 0.5159, 0.9011], ["O", 0.4996, 0.9291, 0.1646], ["O", 0.8504, 0.2567, 0.7645], ["N", 0.5692, 0.647, 0.1848], ["Y", 0.4225, 0.2759, 0.9643], ["Y", 0.1467, 0.1192, 0.912], ["N", 0.8866, 0.5699, 0.7844], ["Ta", 0.2839, 0.9821, 0.4737], ["Y", 0.7129, 0.5227, 0.9261], ["O", 0.5871, 0.4459, 0.3603], ["Ta", 0.9799, 0.6453, 0.9026], ["O", 0.0017, 0.2193, 0.243], ["Ta", 0.8705, 0.1011, 0.2631], ["Ta", 0.4559, 0.0717, 0.2517], ["O", 0.6688, 0.738, 0.9049], ["O", 0.236, 0.2305, 0.047], ["Y", 0.1559, 0.8523, 0.2299], ["N", 0.8199, 0.0438, 0.4157], ["O", 0.8108, 0.7908, 0.5753], ["O", 0.6629, 0.0416, 0.6226], ["O", 0.5941, 0.5598, 0.7711], ["O", 0.3072, 0.738, 0.1451], ["O", 0.7887, 0.2866, 0.2941], ["Y", 0.8119, 0.1772, 0.9392], ["O", 0.3953, 0.1846, 0.8002], ["O", 0.1198, 0.9977, 0.491], ["O", 0.2632, 0.3079, 0.4265], ["Y", 0.5314, 0.5453, 0.583], ["Y", 0.6143, 0.3236, 0.1831], ["Ta", 0.5245, 0.7217, 0.8074], ["O", 0.2794, 0.8159, 0.387], ["O", 0.4648, 0.8749, 0.8999], ["O", 0.8232, 0.8481, 0.0843], ["O", 0.4626, 0.3571, 0.56], ["Y", 0.2863, 0.2806, 0.642]]}, "run_times": ["r²SCAN and HSE06 on the channel in our DFT code, 2 runs (3 to 12 atoms): 8 to 30 s each on 16 vCPUs (AMD EPYC, Intel Xeon).", "melt, quench and vibrations of the glass with PET-MAD, 6 runs (95 atoms): 1,697 to 2,143 s each on 4 vCPUs (AMD EPYC).", "r²SCAN relaxation of the glass in our DFT code, 6 runs (95 atoms): 144 to 539 s each on 16 vCPUs (AMD EPYC, Intel Xeon).", "levels of the glass in our DFT code, once with HSE06 and twice with dielectric-dependent PBE0, 6 runs (95 atoms): 181 to 455 s each on 16 vCPUs (AMD EPYC, Intel Xeon).", "melt and quench of the film with PET-MAD, 16 runs (117 atoms): 1,217 to 2,464 s each on 4 vCPUs (AMD EPYC).", "relaxation of the sheet on the film with PET-MAD and D3, 16 runs (153 atoms): 369 to 781 s each on 4 vCPUs (AMD EPYC).", "r²SCAN+rVV10 relaxation of the stack in our DFT code, 15 runs (153 atoms): 61 to 150 s each on 16 vCPUs (AMD EPYC, Intel Xeon).", "r²SCAN+rVV10 relaxation of the stack in our DFT code, with no result as it stopped with an error, 2 runs: 111 to 113 s each on 16 vCPUs (AMD EPYC)."]}